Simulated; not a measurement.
{"formula": "Ga2V3O8", "space_group": "C2/c", "property": "a calculation that gave no result", "of": {"calculation": "magnetocrystalline anisotropy", "settings": {"functional": "r2SCAN", "self-consistent": false}}, "method": {"name": "magnetocrystalline anisotropy, for the crystal as relaxed in r²SCAN+U (U = 1 eV on V)", "program": "dft"}, "notes": ["The remaining notes are on the crystal's structure and ground state.", "In our tests on oxides, the gap in r²SCAN with a U missed measured ones by 0.5 eV on average, and was about as often too wide as too narrow.", "r²SCAN+U can choose the wrong magnetic order, or give one to a crystal that really has none.", "With a U, an order of the d orbitals can distort a crystal far more than it really does."], "caution": "The crystal's structure or ground state is in some doubt; see the notes after the results.", "structure": {"cell": {"a": 5.902, "b": 11.497, "c": 8.255, "beta": 90.3}, "sites": [["Ga", "8f", 0.2472, 0.129, 0.3867], ["V", "4c", 0.25, 0.25, 0], ["V", "4e", 0, 0.3897, 0.25], ["V", "4e", 0, 0.8833, 0.25], ["O", "8f", 0.002, 0.3659, 0.4753], ["O", "8f", 0.0062, 0.1333, 0.9864], ["O", "8f", 0.24, 0.4974, 0.2397], ["O", "8f", 0.2488, 0.2582, 0.2464]], "relaxed_in": "r²SCAN+U (U = 1 eV on V)", "starting_structure": "a calculated one from the Alexandria database"}, "ground_state": {"method": "r²SCAN+U", "program": "dft", "energy_above_hull_meV_per_atom": 27, "magnetic_order": "ferrimagnetic", "kind_of_order_is_decided_in_this_method": false}, "notes_on_the_results": {"notes": ["The anisotropy is not settled, since the spins' response to spin–orbit coupling comes out unstable. An unstable response may be the method's fault, or the calculated collinear order may be no minimum.", "The remaining notes are on the crystal's structure and ground state.", "The crystal's relaxation began in space group Cmce with 26 atoms in the primitive cell, and didn't keep that symmetry.", "The magnetic order is undecided, since the lowest states are too close to rank with confidence.", "The gap depends on the order: in r²SCAN+U and on the same k-points, another state, with opposed spins and no net moment, has a gap that is 0.11 eV wider.", "Against the structure on which the magnetic orders were first compared, the lowest one's relaxation shifts atoms by up to 0.07 Å."]}, "run_times": {"this_calculation": ["r²SCAN single point with force-theorem magnetic anisotropy, stopped by an error, 3 runs (26 atoms, 75 k-points, spin-polarised): 53 s to 2.6 min each on 16 vCPUs (AMD EPYC), summing to 4.4 min."]}}